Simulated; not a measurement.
{"formula": "RbGeI3", "space_group": "P2_12_12_1", "property": "electronic permittivity and Born charges", "method": {"name": "HSE06 perturbation theory, with the ions held, on the structure from r²SCAN+rVV10", "program": "dft", "known_error": "In our tests of HSE06 on 19 crystals without moments, the electronic permittivity was typically 2% from the measured one, and at worst 35% too low."}, "notes": ["The indices and the reflectance, at normal incidence, hold well below the gap and above the vibrations, and the polarisability is by Clausius and Mossotti's relation. A single permittivity is a mean over directions, and the single index and the reflectance follow from the mean electronic permittivity. The principal indices are listed lowest first, and the birefringence is their spread.", "Tensors have x along a and y in the plane of a and b, and a Born tensor is that of the atom at its site's listed position, with a row for each direction of the field. An element's sites are numbered in the structure's order.", "The structure's stability wasn't tested in HSE06.", "The values leave out spin–orbit coupling.", "The remaining notes are on the crystal's structure and ground state.", "The gap of a halide in r²SCAN+rVV10 is typically 25 to 35% too narrow, by our tests.", "With spin–orbit coupling a gap in r²SCAN+rVV10 is usually too narrow, so it needn't be nearer the real one than the gap without."], "caution": "Some of these results are doubtful; see the notes after them.", "values": {"electronic_permittivity": 5.02, "refractive_index": 2.24, "principal_refractive_indices": [2.158, 2.189, 2.371], "birefringence": 0.213, "reflectance_below_the_gap": 0.147, "electronic_polarisability_Å3_per_formula_unit": 26.1, "electronic_permittivity_tensor": [[5.62, 0, 0], [0, 4.79, 0], [0, 0, 4.66]], "born_charges_e": [{"site": "Rb", "mean": 1.38, "tensor": [[1.1, -0.04, 0.05], [0, 1.49, -0.14], [0, 0.18, 1.56]]}, {"site": "Ge", "mean": 3.42, "tensor": [[4.65, -0.02, -0.01], [-0.01, 2.8, -0.56], [0.11, -0.54, 2.81]]}, {"site": "I1", "mean": -1.79, "tensor": [[-2.38, 0.32, -0.03], [0.22, -1.6, -0.1], [0.04, -0.12, -1.4]]}, {"site": "I2", "mean": -1.32, "tensor": [[-0.69, 0.04, -0.04], [0.03, -1.27, 0.79], [-0.05, 0.68, -2.0]]}, {"site": "I3", "mean": -1.69, "tensor": [[-2.69, -0.23, 0.17], [-0.17, -1.41, 0.59], [0.11, 0.47, -0.97]]}]}, "structure": {"cell": {"a": 4.482, "b": 10.151, "c": 16.785}, "sites": [["Rb", "4a", 0.0046, 0.1717, 0.3295], ["Ge", "4a", 0.0304, 0.4088, 0.9383], ["I", "4a", 0.0081, 0.7751, 0.3874], ["I", "4a", 0.0068, 0.5412, 0.7899], ["I", "4a", 0.0119, 0.417, 0.5014]], "relaxed_in": "r²SCAN+rVV10", "starting_structure": "a calculated one from the Materials Project"}, "ground_state": {"method": "r²SCAN+rVV10", "program": "dft", "energy_above_hull_meV_per_atom": 0, "magnetic_order": "none"}, "notes_on_the_results": {"notes": ["Those differ slightly, which adds to the error of any difference between the runs, and can by itself fail a check.", "The field's k-mesh was a little too coarse. So HSE06's response is corrected by two thirds of the change that r²SCAN shows from that mesh to a converged one, since HSE06's electronic permittivity changed by about that share in our tests. Uncorrected, the mean electronic permittivity is 4.91.", "The remaining notes are on the crystal's structure and ground state.", "The ground state's band edges weren't searched for again with spin–orbit coupling, so its gap with that may be too wide."]}, "run_times": {"this_property": ["HSE06 single point (20 atoms, 8 k-points): 81 s on 16 vCPUs (Intel Xeon).", "HSE06 DFPT permittivity and Born charges with their ground state (20 atoms, 8 k-points): 32 min on 32 vCPUs (Intel Xeon).", "r²SCAN DFPT permittivity and Born charges with their ground state (20 atoms, 8 k-points): 4.4 min on 16 vCPUs (Intel Xeon).", "r²SCAN DFPT permittivity and Born charges with their ground state (20 atoms, 20 k-points, further k-points of its own for the field's response): 98 s on 16 vCPUs (Intel Xeon).", "Together these used 19 vCPU-hours."]}}